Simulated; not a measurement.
{"formula": "CaTaO2N", "space_group": "Pmc2_1", "property": "Pockels effect", "method": {"name": "r²SCAN perturbation theory for χ⁽²⁾, the Raman tensors, the Born charges and the vibrations at Γ, in a clamped cell at 0 K and at low optical frequency", "program": "The DFT code, with our own scripts for combining those by Veithen, Gonze and Ghosez's formula", "known_error": "In our tests on ten bulk crystals with gaps over 1.5 eV in r²SCAN, a main entry was typically 16% from the measured one and 0.6 to 1.3 times it, but three or four times off against films of AlN and GaN, and other entries were rougher."}, "notes": ["r is in Voigt's notation, with x, y and z along a, b and c. Symmetry gives the entries that aren't listed, and all change sign in the inverted crystal.", "Each largest value is over all polarisations of the light and directions of the field. The field's sense, which isn't given, is the one that makes r positive, and its parts' signs follow that.", "A field E changes the refractive index n by −n³rE/2.", "The values leave out spin–orbit coupling.", "The remaining notes are on the crystal's structure and ground state.", "The gap in r²SCAN is typically 20 to 30% too narrow, by our tests."], "caution": "The crystal's structure or ground state is in some doubt; see the notes after the results.", "structure": {"cell": {"a": 7.788, "b": 5.559, "c": 5.667}, "sites": [["Ca", "2a", 0, 0.2352, 0], ["Ca", "2b", 0.5, 0.2565, 0.0825], ["Ta", "4c", 0.2543, 0.2645, 0.5469], ["O", "2a", 0, 0.329, 0.5475], ["O", "2b", 0.5, 0.1531, 0.5026], ["O", "4c", 0.2034, 0.0378, 0.2348], ["N", "4c", 0.2953, 0.4643, 0.8154]], "relaxed_in": "r²SCAN", "starting_structure": "a calculated one from the Materials Project"}, "values": {"largest_r_pm_per_V": 54.3, "largest_n3r_pm_per_V": 1054, "largest_n3r_over_the_permittivity_along_the_field_pm_per_V": 11.9, "of_the_largest_r": {"light_polarised": "along c", "field": "along c", "electrons_part_pm_per_V": 2.01, "ions_part_pm_per_V": 52.3, "clamped_permittivity_along_the_field": 88.4, "vibrations_that_give_most": [{"frequency_cm-1": 106, "part_pm_per_V": 21.5, "kinetic_energy": "37% on Ta, 36% on Ca and 24% on O"}, {"frequency_cm-1": 180, "part_pm_per_V": 15.7, "kinetic_energy": "38% on Ca, 23% on O, 23% on Ta and 16% on N"}]}, "r_pm_per_V": {"r33": 54.3, "r23": 13.8, "r13": 12.4, "r42": 8.58, "r51": 4.99}, "electrons_parts_pm_per_V": {"r33": 2.01, "r23": 0.46, "r13": 0.54, "r42": 0.38, "r51": 0.38}, "ions_parts_pm_per_V": {"r33": 52.3, "r23": 13.4, "r13": 11.9, "r42": 8.2, "r51": 4.61}, "refractive_indices_for_light_polarised": {"along a": 2.265, "along b": 2.435, "along c": 2.688}}, "ground_state": {"method": "r²SCAN", "program": "dft", "energy_above_hull_meV_per_atom": 1, "magnetic_order": "none"}, "notes_on_the_results": {"notes": ["The electrons' response keeps r²SCAN's own gap, which is about 2.0 eV on its k-mesh, though a mesh can miss the band edges. The cell is clamped, as above its acoustic resonances, so the part that a piezoelectric strain adds is left out.", "The product n³r is largest for about the same light and field as r.", "The ratio of n³r to the clamped permittivity along the field is largest for about the same light and field as r.", "The remaining notes are on the crystal's structure and ground state.", "Learned potentials relaxed some other structures of this formula and put them higher, and DFT didn't calculate them, so one may still be lower."]}, "run_times": {"this_property": ["r²SCAN DFPT Raman tensors and χ⁽²⁾ with their ground state (20 atoms, 48 k-points, 245-point k-mesh for the density and further k-points of its own for the field's response): 12 min on 16 vCPUs (Intel Xeon).", "r²SCAN DFPT Γ-point phonons, permittivity and Born charges with their ground state (20 atoms, 72 k-points, further k-points of its own for the field's response): 88 s on 16 vCPUs (Intel Xeon).", "Together these used 3.6 vCPU-hours."]}}